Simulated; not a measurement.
{"formula": "Ca3Zn3Ga2", "space_group": "Cmcm", "property": "orbital make-up of the electronic states", "method": {"name": "r²SCAN, with Löwdin's projections of the states", "program": "our DFT code", "known_error": "In our tests on 61 crystals, our DFT code and VASP agreed within 0.05 eV on a centre and 1 point on a share nine times in ten, but another choice of orbitals often changes a share by 10 to 60% of itself, and typically moves a centre by 0.1 eV, or by 0.3 for an early metal's d and 0.7 for a metal's p."}, "notes": ["Our DFT code projects the states on free atoms' orbitals, made orthogonal by Löwdin's method, and our own script averages over energy, so counts and shares are approximate.", "A shell's centre is the mean energy of the middle 80% of its filled states, over all its element's atoms, and its marks are the means around their 10% and 90% points. Its count includes its share of the bonds, so a formally empty shell has one too.", "In our tests against measurement (in arXiv:1505.05245 and arXiv:2007.11150), r²SCAN put the d states of Zn and Cd 1.6 to 3.2 eV too high.", "Energies are from the Fermi level, and states are counted down to −17 eV. A shell may have gaps between its marks, so its centre is a mean and needn't be a level. Weight in a distant band can pull a mark far out, and the centre too.", "Densities of states are of both spins, and are converged to about 5%, except beside narrow peaks and in dips. Those at the Fermi level are averaged over about 0.1 eV, so beside a steep edge they take in its tail.", "The rest of the states lies in shells that aren't named, such as most elements' outer s, or in no orbital, as between the atoms. Most metals' empty p shells aren't projected on, so their neighbours' counts and shares take in part of that weight.", "The empty d shell of Ca is projected on for the shares, and not for the counts.", "The d shell of Ca is wide enough to take in part of the neighbours' states, so its weight at the Fermi level can be too high."], "values": {"filled_shells": {"Zn 3d": {"electrons_per_atom": 10.0, "centre_eV": -7.35, "lower_mark_eV": -7.6, "upper_mark_eV": -7.1}, "Ga 4s": {"electrons_per_atom": 1.6, "centre_eV": -6.17, "lower_mark_eV": -8.3, "upper_mark_eV": -2.4}, "Ga 4p": {"electrons_per_atom": 3.5, "centre_eV": -2.02, "lower_mark_eV": -5.3, "upper_mark_eV": -0.4}}, "states_at_the_fermi_level_per_eV_per_atom": 0.51, "mean_states_per_eV_per_atom_in_ranges_from_the_fermi_level": {"−1.5 to 0 eV": 0.5, "−0.3 to 0 eV": 0.51, "0 to 0.3 eV": 0.53, "0 to 1.5 eV": 0.45}, "shares_at_the_fermi_level_percent": {"Ca 3d": 38, "Ga 4p": 33, "Ga 4s": 1, "Zn 3d": 1, "the rest": 26}, "states_at_the_fermi_level_per_eV_per_atom_of_its_element": {"Ca 3d": 0.52, "Zn 3d": 0.011, "Ga 4s": 0.03, "Ga 4p": 0.68}}, "structure": {"cell": {"a": 4.461, "b": 10.629, "c": 14.92}, "sites": [["Ca", "4c", 0, 0.1117, 0.25], ["Ca", "8f", 0, 0.4022, 0.1033], ["Zn", "4c", 0, 0.8143, 0.25], ["Zn", "8f", 0, 0.1133, 0.0382], ["Ga", "8f", 0, 0.3028, 0.6008]], "relaxed_in": "r²SCAN", "starting_structure": "a calculated one from the Alexandria database"}, "ground_state": {"method": "r²SCAN", "program": "our DFT code", "energy_above_hull_meV_per_atom": 25, "magnetic_order": "none"}, "notes_on_the_results": {"notes": ["Within 1.5 eV of the Fermi level the density of states, per eV and atom and averaged over about 0.1 eV, is highest (0.65) at +1.35 eV. Within 1.5 eV of the Fermi level it is lowest (0.31) at +0.65 eV."]}, "run_times": {"this_property": ["Our DFT code, r²SCAN single point with density of states, 2 runs (16 atoms, 243 k-points, 1,280-point k-mesh for the density of states): 54 to 66 s each on 16 vCPUs (AMD EPYC).", "Of these, the runs added for the analysis of the shells (methods run: r²SCAN) used 18 vCPU-minutes.", "Of these, the runs added for the analysis of the Fermi level (methods run: r²SCAN) used 14 vCPU-minutes.", "A calculation may also rest on runs that weren't added for it."]}}